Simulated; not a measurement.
{"formula": "ZnSb2O4", "space_group": "P4_2/mbc", "property": "point defect", "of": {"defect": "Al on Zn's site"}, "method": {"name": "r²SCAN supercell at one k-point, searched from several starting structures in PBEsol, relaxed in VASP, given its energies by single points in our DFT code, corrected for its size, and set against HSE06's band edges", "program": "VASP 6.6.1 for the supercells' structures, with our DFT code for their energies, our DFT code for the band edges and the permittivity, and pydefect 0.10.1 for the correction", "known_error": "Twenty donors' levels were 0.15 eV from measured ones on average, but the seven deeper than 0.1 eV were 0.4 off and the worst 1.4; formation energies were 0.5 eV off for Schottky and Frenkel pairs, nearly all in halides, and a like calculation of neutral oxygen vacancies was 0.8 eV off. All those tests but the oxygen vacancies' had VASP's energies for the supercells, and not our DFT code's. The cells weren't relaxed again in our DFT code, which would usually change the energies only slightly."}, "notes": ["Charges from +1 to −1 were calculated, in a supercell of 56 atoms whose images lie 10.4 Å apart. There, at one mean-value k-point, away from Γ, VASP relaxed eleven defect structures with PBEsol, and then, with r²SCAN, the best at each charge that the defect held. A relaxation stops, often at its first step in the second functional, once it is predicted to gain under 4 meV more in the first or 8 meV in the second, and that gain is counted. One that runs out of steps may have up to 50 meV left. The size correction (after Kumagai and Oba) uses a static permittivity of 10.3 to 11.8 by axis.", "The remaining notes are on the crystal's structure and ground state.", "The gap in r²SCAN is typically 20 to 30% too narrow, by our tests."], "caution": "Some of these results are doubtful; see the notes after them.", "values": {"host_band_gap_eV": 3.63, "stable_charges": [1, 0], "further_charges_may_be_stable": true, "transition_levels": [{"charges": "+1/0", "above_valence_band_eV": 3.49, "below_conduction_band_eV": 0.14, "kind": "shallow donor"}], "formation_energy_with_fermi_level_at_valence_band_top_eV": {"+1": -1.82, "0": 1.67}, "formation_energy_with_fermi_level_in_mid_gap_eV": 0.0, "growth_for_these_energies": {"favours_the_defect": "most", "chemical_potentials_from_elements_at_0_K_eV": {"Al": -4.96, "Zn": -0.99}, "in_equilibrium_with": ["elemental Sb", "solid Sb₂O₃ from the Materials Project", "solid ZnAl₂O₄ from the Materials Project"]}}, "structure": {"cell": {"a": 8.559, "c": 5.949}, "sites": [["Zn", "4d", 0, 0.5, 0.25], ["Sb", "8h", 0.1633, 0.1782, 0], ["O", "8g", 0.1806, 0.6806, 0.25], ["O", "8h", 0.138, 0.4043, 0]], "relaxed_in": "r²SCAN", "starting_structure": "a measured one from the Crystallography Open Database"}, "ground_state": {"method": "r²SCAN", "program": "our DFT code", "energy_above_hull_meV_per_atom": 0, "magnetic_order": "none"}, "notes_on_the_results": {"notes": ["Aligned by the mean electrostatic potential, HSE06's valence-band top lies 0.43 eV below r²SCAN's, and its conduction-band bottom 0.18 eV above r²SCAN's, whose gap is 3.02 eV with the supercell's settings. These values leave out spin–orbit coupling, which hardly changes the ground state's gap. Unless it is said below, a deep level stays put while those edges move, so its depth changes by that edge's shift.", "The formation energies and levels are from single points in our DFT code with r²SCAN, at the same k-point, on the structures that VASP relaxed: the perfect cell's and the defect's at charges of +1 and −1. The elements' energies are our DFT code's too, as the chemical potentials are. The structures, the spins, the orbitals that decide which states count and the band masses are VASP's. So are r²SCAN's own gap and band edges above.", "The level (+1/0) is shallow: no deeper state of its electron was found by a search that began in PBEsol, and a hydrogen-like model with a calculated band mass of 1.2 free-electron masses binds it by roughly 0.14 eV.", "At a charge of +1, it has 6 O at 1.89 to 2.07 Å, where Zn had 6 O at 2.07 to 2.19 Å.", "At a charge of −1 the extra electrons spread widely from each of the search's usual starting structures that settled in PBEsol, whose conduction band lies too low. So four distorted starting structures were relaxed again at a k-point where that band lies 0.14 eV higher. None gave a settled structure with those electrons localised in the gap. A DX centre isn't ruled out.", "With the Fermi level at the valence-band top, the formation energy is 5.30 eV at a charge of −1. By these runs that charge is never stable, and in a larger cell the defect may not keep it.", "O₂ is taken as no richer than at 1000 K and 1 bar, and all else is at 0 K. With the Fermi level less than 1.82 eV above the valence-band top its energy is below zero, so it would form until it had pushed the Fermi level back.", "Only the nearest neighbours are listed, so longer bonds may be left out. HSE06 often makes so wide a gap too narrow, by a few tenths of an eV or, in the widest, by over 2 eV, so levels may lie further from one edge or both than is given, and one just inside the true gap may be missed. The edges' error also passes into the formation energies of charged states, and of those with a shallow or localised carrier.", "The remaining notes are on the crystal's structure and ground state.", "Learned potentials relaxed some other structures of this formula and put them higher, and DFT didn't calculate them, so one may still be lower."]}, "run_times": {"this_property": ["Our DFT code, r²SCAN single point (28 atoms, 24 k-points): 15 s on 4 vCPUs (AMD EPYC).", "Our DFT code, HSE06 single point with band energies (28 atoms, 16 k-points, bands at 2 k-points): 1.8 min on 16 vCPUs (AMD EPYC).", "Our DFT code, r²SCAN single point with band energies (28 atoms, 54 k-points, bands at 4 k-points): 21 s on 4 vCPUs (AMD EPYC).", "Our DFT code, r²SCAN DFPT Γ-point phonons, permittivity and Born charges with their ground state (28 atoms, 24 k-points, further k-points of its own for the field's response): 74 s on 16 vCPUs (AMD EPYC).", "pydefect, finite-size charge corrections, 10 runs: 2 s each on 4 vCPUs (AMD EPYC), summing to 20 s.", "Our DFT code, r²SCAN single point, 3 runs (56 atoms, 1 k-point): from 16 s to 26 s (charged cell) on 4 vCPUs (Intel Xeon), summing to 62 s.", "Its runs, timed or not, include those on the perfect crystal, and any on an element, but not those behind its hull of competing phases."]}}